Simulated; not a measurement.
{"title": "HF breaking the Si–Ge dimer bond of (*Ge)₂(*GeH)Si(OH), with H₂O as the proton's relay, on Si₀.₅Ge₀.₅(100), with OH on each dimer's Si and H on its Ge, on alternate sides of the row, at site 4", "sort": "cleavage of a dimer bond", "process": "chemical etching, by neutral molecules or atoms in a vacuum, with no ions, light or solvent", "equation": "(*Ge)₂(*GeH)Si(OH) + HF(g) + H₂O(g) → (*Ge)₂SiF(OH) + *GeH₂ + H₂O(g)", "notation": "A star marks an atom that is bound to the rest of the solid, a dot a dangling bond, and (g) one molecule or atom in the gas.", "surface": "Si₀.₅Ge₀.₅(100), with OH on each dimer's Si and H on its Ge, on alternate sides of the row.", "molecules": ["HF, hydrogen fluoride", "H₂O, water"], "series": [{"series": "A molecule breaks one of a surface atom's bonds (the proton's relay: H₂O; the surface: Si₀.₅Ge₀.₅(100), with OH on each dimer's Si and H on its Ge, on alternate sides of the row; the site: 4; the bond: to *GeH (a dimer bond); the atom's end groups: (OH); the atom's bonds to the solid: 3)", "what_changes": "the etchant", "here": "HF"}, {"series": "A molecule breaks one of a surface atom's bonds (the etchant: HF; the surface: Si₀.₅Ge₀.₅(100), with OH on each dimer's Si and H on its Ge, on alternate sides of the row; the site: 4; the bond: to *GeH (a dimer bond); the atom's end groups: (OH); the atom's bonds to the solid: 3)", "what_changes": "the proton's relay", "here": "H₂O"}, {"series": "A molecule breaks one of a surface atom's bonds (the etchant: HF; the proton's relay: H₂O; the surface: Si₀.₅Ge₀.₅(100), with OH on each dimer's Si and H on its Ge, on alternate sides of the row; the site: 4; the atom's end groups: (OH); the atom's bonds to the solid: 3; the kind of bond: one to the solid)", "what_changes": "the bond", "here": "to *GeH (a dimer bond)"}, {"series": "A molecule breaks one of a surface atom's bonds (the etchant: HF; the proton's relay: H₂O; the atom's end groups: (OH); the atom's bonds to the solid: 3; the kind of bond: one to the solid)", "what_changes": "the surface and its site, and where an atom has unlike bonds the one that breaks", "here": "Si₀.₅Ge₀.₅(100), with OH on each dimer's Si and H on its Ge, on alternate sides of the row; site 4; (*Ge)₂(*GeH)Si(OH); bond to *GeH (a dimer bond)"}], "method": {"slab": "The slab was cut from the bulk crystal, with 7 atomic layers and an H-capped back. The lowest 2 layers and their H are held. The best arrangements from annealing with the learned potential PET-MAD-S were at most 0.01 eV lower in DFT. For this record DFT relaxed all but the 32 held atoms of the slab's 84 (Ge₂₈Si₂₈H₂₄O₄), in a periodic cell of 11.07 by 11.07 Å at 90° (1.22 nm²) that is 27.5 Å high. The cell's sides and the held atoms' places were set beforehand, with our DFT code, another plane-wave PAW code.", "dft": "Plane-wave PAW DFT in VASP 6.6.1, with a cutoff of 500 eV, a 2×2 mesh of k-points shifted from Γ by 0.5 and 0.5 of a step, Gaussian smearing of 0.01 eV and a dipole correction. Each gas is one molecule in a box, at the same cutoff. The PAW datasets are VASP's F_GW_new, Ge_GW, Ge_d, H_GW, O_GW_new and Si, whose projectors are applied in real space on slabs. Of an element's two, the one with the d shell as valence is for its atoms in the bonds that the search named, those that leave, those bound to N, O or F before the step, and a gas's. Structures were converged on r²SCAN+rVV10's own forces, to 0.03 eV/Å unless a doubt says otherwise, by our optimiser, in which a learned potential only chooses the next point. A few later relaxations took BFGS steps instead. Each energy is then a single point from a fresh start, with its total moment held at a whole number. Where a closed shell on a slab had orbitals that polarise easily, or a narrow gap, a start with opposed moments was tried too, and a triplet if that won, if the gap was narrow or, in r²SCAN+rVV10, if one atom had filled and empty levels close together. A molecule with a small gap was tried at other total moments. Other methods began from r²SCAN+rVV10's moments, and on a slab kept an open shell's total. The lowest state is given, and that search can miss a lower one. The values in HSE06-D3(BJ), rev-vdW-DF2 and RPBE are such single points on r²SCAN+rVV10's structures, and not those methods' own minima or saddles. RPBE has no dispersion term, so can put a state that dispersion binds, as it does a large adsorbed molecule, far too high. Short launches in RPBE start each run, seed its spins, and print the charges of r²SCAN+rVV10's orbitals, which they then hold still. Their energies and forces, of which VASP can warn, aren't used. HSE06's exact exchange is on VASP's coarser grid (PRECFOCK = Fast), which by an estimate puts about 1% of such cases off by 0.02 to 0.05 eV, or over 10% of a small value.", "search": "Paths were searched with the potential PET-MAD (PET-MAD-S 1.6, learned from r²SCAN without spin), with D3(BJ) added. From 1 choice of reacting atoms it relaxed 179 poses with the bonds half made, tried to climb from 29 of them to saddles, and drove the bonds from 42 other starts, and found 1 path. One of the lowest paths was then tried in DFT. Each saddle has a negative curvature in DFT, and was followed down on both sides. A lower path, or another reaction altogether, may exist. Any barrier between the gas and the path's start wasn't searched for in DFT. Beside those counts, a second search from 40 new starts, with another learned potential, offered DFT no further path. The lowest product was also sought by a second search, from new starts. Adsorbed forms were then sought again, by 236 relaxations on PET-MAD, this time also keeping those in which a proton passes to a base. DFT relaxed none of the new forms. DFT also relaxed an adsorbed form that an earlier search had met on this surface, for this step or another. That gave the adsorbed complex.", "clusters": "A value “on a cluster” is the slab's in HSE06-D3(BJ), plus the named method's less HSE06-D3(BJ)'s on H17FGe5O2Si4, which is cut from each structure around the reacting atoms, with H on its 12 cut bonds. A gas is its own cluster. Those runs are PySCF's, all-electron and scalar-relativistic (X2C), with density fitting and no counterpoise correction. The functionals are in x2c-TZVPPall with added diffuse functions, and the VV10 and rVV10 terms are evaluated on densities that were converged without them. Whatever the cluster leaves out, such as most of a molecule's binding by dispersion, stays the hybrid's. As a test of the cut, the change from r²SCAN+rVV10 to HSE06-D3(BJ) in the reaction energy differs by 0.01 eV between cluster and slab, or 0% of that value. In six steps of deposition, ωB97M-V's values on a cluster lay a mean 0.07 eV (6%) from its values on the whole slab in our DFT code, mostly binding more, and 0.19 eV (25%) for one adsorption.", "zero_point_terms": "They are harmonic, from the vibrations of 14 atoms at and around the reacting bonds, with all the others held. DFT's are from central differences of 0.03 Å, which soften the turning of an X–H, so that a free H₂'s or HF's reads up to about 200i cm⁻¹. "}, "known_errors": ["Where 17 saddles from the same search were set against experiments, mostly for small molecules on silicon and metals, r²SCAN+rVV10's energy from the gas was off by 0.38 eV on average (70% of their mean size), and too low in 16. Against seven measured activation energies of eliminations from silanes, halodisilanes and germanes in the gas, r²SCAN+rVV10 with zero-point terms was off by 0.18 eV on average (8%), and missed our mark on the changes between like reactions (0.28 eV off, or about 100% of their mean size). On those molecules ωB97M-V (7%) and CCSD(T) (5%) met our marks. The highest step of one atom's removal didn't predict the measured activation energies of eight whole etches of Si and SiO₂, and missed our mark. Three of those, all by halogens or their atoms, had a stage for which no path to a stable product was found, and the other five were off by 0.8 eV on average (about 80%). These checks, and any counts of repeated searches, are from calculations in our DFT code, another code. The quickest 26 of 28 steps that were searched afresh in both codes had the same sort of outcome, though in one a search found only a part of the path. Their r²SCAN+rVV10 barriers and other energies differed by a mean 0.018 eV (under 2%), and by at most 0.05 eV but for two reaction energies (0.13 and 0.28 eV), whose searches probably found different products. The other 2 weren't compared.", "In a random 44 steps with a whole barrier, a harder search from another seed moved that by a mean 0.04 eV (3%), and lowered no highest saddle by over 0.05 eV, but in two it found only a barrier 0.3 or 0.5 eV (5 or 48%) higher. Of eight with a partial or stray path, it lowered one by 1.05 eV (75% of those barriers' mean). Of 11 with no barrier, it gave a saddle in one. ", "Energies are electronic ones, extrapolated to no smearing, with no zero-point, thermal or entropy terms and no spin–orbit coupling. They hold for this slab and coverage, and the slab's size wasn't varied for this case.", "A lower adsorbed form may still lie nearby. "], "doubts": ["The alloy is one random arrangement, with each layer half Ge and every dimer Si–Ge, whereas Ge gathers at a real face."], "reacting_bonds": {"mechanism_searched": "The reacting Si atom gains F, and the Ge atom from which it parts gains H. The proton goes by way of H₂O, which takes it and gives up one of its own.", "site_and_mechanism": "by a relay", "bonds_to_form": ["Si53–F85", "O87–H86", "Ge50–H88"], "bonds_to_break": ["F85–H86", "O87–H88", "Si53–Ge50"]}, "outcome": "Three saddles were found on the path.", "values": [{"quantity": "barrier", "definition": "The energy of saddle 2 less that of the adsorbed complex. It's the path's largest rise from a minimum to a later saddle. The path itself starts 0.13 eV above the latter, and no barrier between those two was calculated. Each method takes its own largest such value, among the sound states that it calculated, so in RPBE it's from the adsorbed complex to saddle 3.", "eV": {"r²SCAN+rVV10": 0.91, "HSE06-D3(BJ)": 1.04, "rev-vdW-DF2": 0.88, "RPBE": 1.13, "ωB97M-V on a cluster": null}, "agreement": "The slab's 3 methods with dispersion span 0.16 eV, or 18% of r²SCAN+rVV10's value.", "zero_point_term_to_add_eV": {"r²SCAN+rVV10": 0.0}}, {"quantity": "saddle's energy from the gas", "definition": "The energy of saddle 2 less that of the reactants apart. It's negative where the saddle lies below the gas's level. Each method takes its own largest such value, among the sound states that it calculated, so in RPBE it's from the reactants apart to saddle 3.", "eV": {"r²SCAN+rVV10": -0.48, "HSE06-D3(BJ)": -0.23, "rev-vdW-DF2": -0.41, "RPBE": 0.55, "ωB97M-V on a cluster": -0.2}, "agreement": "The slab's 3 methods with dispersion agree on the sign, and span 0.25 eV, or 52% of r²SCAN+rVV10's value. RPBE, without dispersion, has the opposite sign to r²SCAN+rVV10.", "zero_point_term_to_add_eV": {"r²SCAN+rVV10": 0.19}}, {"quantity": "reverse barrier", "definition": "The energy of saddle 2 less that of intermediate 3. It's the largest such rise on the way back from the path's end. Each method takes its own largest such value, among the sound states that it calculated, so in RPBE it's from intermediate 3 to saddle 3.", "eV": {"r²SCAN+rVV10": 1.56, "HSE06-D3(BJ)": 1.58, "rev-vdW-DF2": 1.41, "RPBE": 1.63, "ωB97M-V on a cluster": 1.81}, "agreement": "The slab's 3 methods with dispersion span 0.17 eV, or 11% of r²SCAN+rVV10's value.", "zero_point_term_to_add_eV": {"r²SCAN+rVV10": 0.09}}, {"quantity": "largest rise", "definition": "Each method's own largest rise from one state to a later one, between the reactants and the products, among the states that it calculated. In r²SCAN+rVV10 it's from the adsorbed complex to saddle 2.", "eV": {"r²SCAN+rVV10": 0.91, "HSE06-D3(BJ)": 1.04, "rev-vdW-DF2": 0.88, "RPBE": 1.13, "ωB97M-V on a cluster": null}, "agreement": "The slab's 3 methods with dispersion span 0.16 eV, or 18% of r²SCAN+rVV10's value.", "zero_point_term_to_add_eV": {"r²SCAN+rVV10": 0.0}}, {"quantity": "adsorption energy", "definition": "The energy of the adsorbed complex less that of the reactants apart. It's negative where the gas binds, before it reacts. Only places near the reacting sites were searched.", "eV": {"r²SCAN+rVV10": -1.39, "HSE06-D3(BJ)": -1.27, "rev-vdW-DF2": -1.29, "RPBE": -0.58, "ωB97M-V on a cluster": null}, "agreement": "The slab's 3 methods with dispersion agree on the sign, and span 0.12 eV, or 9% of r²SCAN+rVV10's value. RPBE, without dispersion, has the same sign as r²SCAN+rVV10.", "zero_point_term_to_add_eV": {"r²SCAN+rVV10": 0.18}}, {"quantity": "reaction energy", "definition": "The energy of the products apart less that of the reactants apart. It's negative where the step releases energy. The surface after was relaxed from this path's end, and may not be in its lowest form.", "eV": {"r²SCAN+rVV10": -1.44, "HSE06-D3(BJ)": -1.24, "rev-vdW-DF2": -1.24, "RPBE": -0.79, "ωB97M-V on a cluster": -1.43}, "agreement": "The slab's 3 methods with dispersion agree on the sign, and span 0.20 eV, or 14% of r²SCAN+rVV10's value. RPBE, without dispersion, has the same sign as r²SCAN+rVV10.", "zero_point_term_to_add_eV": {"r²SCAN+rVV10": 0.02}}, {"quantity": "reaction energy to the lowest product found", "definition": "The same equation's energy, to the lowest product of a separate search over sites and conformers, which a learned potential proposed and DFT relaxed. No path to that product was calculated. This case's series take this value. Its route or site: by a relay. In it Ge50 is bonded to H88, H75, Si47 and Si42; Si53 is bonded to F85, O79, Ge46 and Ge45; F85 is bonded to Si53; H88 is bonded to Ge50.", "eV": {"r²SCAN+rVV10": -1.5, "HSE06-D3(BJ)": -1.31, "rev-vdW-DF2": -1.31, "RPBE": -0.85}, "agreement": "The slab's 3 methods with dispersion agree on the sign, and span 0.19 eV, or 13% of r²SCAN+rVV10's value. RPBE, without dispersion, has the same sign as r²SCAN+rVV10."}, {"quantity": "reaction energy before anything leaves", "definition": "The energy of the path's end less that of the reactants apart. In r²SCAN+rVV10 the path's end lies 0.32 eV above the lowest adsorbed product found.", "eV": {"r²SCAN+rVV10": -1.72, "HSE06-D3(BJ)": -1.51, "rev-vdW-DF2": -1.49, "RPBE": -0.83, "ωB97M-V on a cluster": -1.69}, "agreement": "The slab's 3 methods with dispersion agree on the sign, and span 0.23 eV, or 13% of r²SCAN+rVV10's value. RPBE, without dispersion, has the same sign as r²SCAN+rVV10.", "zero_point_term_to_add_eV": {"r²SCAN+rVV10": 0.09}}, {"quantity": "desorption energy of what leaves", "definition": "The energy of the products apart less that of the path's end. It includes the surface's relaxation afterwards, and no barrier to it was searched for. In r²SCAN+rVV10 the path's end lies 0.32 eV above the lowest adsorbed product found.", "eV": {"r²SCAN+rVV10": 0.29, "HSE06-D3(BJ)": 0.27, "rev-vdW-DF2": 0.25, "RPBE": 0.04, "ωB97M-V on a cluster": 0.26}, "agreement": "The slab's 3 methods with dispersion agree on the sign, and span 0.04 eV, or 14% of r²SCAN+rVV10's value. RPBE, without dispersion, has the same sign as r²SCAN+rVV10.", "zero_point_term_to_add_eV": {"r²SCAN+rVV10": -0.07}}, {"quantity": "reaction energy to the lowest adsorbed product found", "definition": "The energy of a lower form of the path's end less that of the reactants apart. It's the same as intermediate 3. The atoms that are to leave lie up to 1.3 Å from their places at the path's end, and the others up to 1.5 Å. No bond's length differs by over 15%.", "eV": {"r²SCAN+rVV10": -2.04, "HSE06-D3(BJ)": -1.82, "rev-vdW-DF2": -1.81, "RPBE": -1.08}, "agreement": "The slab's 3 methods with dispersion agree on the sign, and span 0.23 eV, or 11% of r²SCAN+rVV10's value. RPBE, without dispersion, has the same sign as r²SCAN+rVV10.", "zero_point_term_to_add_eV": {"r²SCAN+rVV10": 0.1}}, {"quantity": "desorption energy from the lowest adsorbed product found", "definition": "The energy of the products apart less that of this adsorbed product. It includes the surface's relaxation afterwards, and no barrier to it was searched for. Here the surface was relaxed from this product, and in r²SCAN+rVV10 lies 0.07 eV below the path's own surface after the step.", "eV": {"r²SCAN+rVV10": 0.54, "HSE06-D3(BJ)": 0.5, "rev-vdW-DF2": 0.5, "RPBE": 0.23}, "agreement": "The slab's 3 methods with dispersion agree on the sign, and span 0.04 eV, or 7% of r²SCAN+rVV10's value. RPBE, without dispersion, has the same sign as r²SCAN+rVV10.", "zero_point_term_to_add_eV": {"r²SCAN+rVV10": -0.07}}], "rate_constants": {"about": "log₁₀ of rates in s⁻¹ over one saddle at one site, by harmonic transition-state theory. Each takes its method's energies, and r²SCAN+rVV10's quantum vibrations of the atoms that the zero-point terms cover, with those under 50 cm⁻¹ raised to that. The spread is that of the methods with dispersion. It isn't the whole error, since tunnelling, other paths, anharmonic motion and the other atoms' entropy are left out. None is given where a barrier is too low for the theory, or from a molecule that the method binds by under 3kT. They haven't been checked against measurements, and aren't rates of growth or etching.", "tables": [{"of": "From the adsorbed complex over saddle 2. The molecule can desorb instead, so this doesn't rank gases by how readily they react. In RPBE another of the path's rises is larger, so there the step can be slower than this.", "rates": [{"celsius": 25, "log10_per_second": {"r²SCAN+rVV10": -4.0, "HSE06-D3(BJ)": -6.2, "rev-vdW-DF2": -3.4, "RPBE": -6.5}, "spread_in_decades": 2.8}, {"celsius": 250, "log10_per_second": {"r²SCAN+rVV10": 2.3, "HSE06-D3(BJ)": 1.1, "rev-vdW-DF2": 2.6, "RPBE": 0.9}, "spread_in_decades": 1.5}, {"celsius": 600, "log10_per_second": {"r²SCAN+rVV10": 5.6, "HSE06-D3(BJ)": 4.8, "rev-vdW-DF2": 5.8, "RPBE": 4.7}, "spread_in_decades": 1.0}]}, {"of": "Backwards from intermediate 3 over saddle 2. The molecule can desorb instead, so this doesn't rank gases by how readily they react. In RPBE another of the path's rises is larger, so there the step can be slower than this.", "rates": [{"celsius": 25, "log10_per_second": {"r²SCAN+rVV10": -16.9, "HSE06-D3(BJ)": -17.3, "rev-vdW-DF2": -14.3, "RPBE": -16.8, "ωB97M-V on a cluster": -21.1}, "spread_in_decades": 6.8}, {"celsius": 250, "log10_per_second": {"r²SCAN+rVV10": -5.4, "HSE06-D3(BJ)": -5.6, "rev-vdW-DF2": -3.9, "RPBE": -5.4, "ωB97M-V on a cluster": -7.8}, "spread_in_decades": 3.9}, {"celsius": 600, "log10_per_second": {"r²SCAN+rVV10": 0.5, "HSE06-D3(BJ)": 0.4, "rev-vdW-DF2": 1.4, "RPBE": null, "ωB97M-V on a cluster": -0.9}, "spread_in_decades": 2.3}]}]}, "notes": ["Where two minima follow each other on the path, the saddle between them wasn't located. They can differ in conformation or in bonding.", "ωB97M-V on a cluster gave no energy for the adsorbed complex. That calculation wasn't run."], "states": {"about": "All of these are r²SCAN+rVV10's, unless a key names another method. An atom's number is its place in the cell, and a bonded neighbour is any atom within about 1.3 times the sum of the covalent radii, which at a saddle can be a mere contact. Energies count from the surface before the step, with any arriving gas far away. An imaginary wavenumber is from DFT's curvature along a direction that the optimiser's model gave, so its size is roughly a lower limit. Stiff vibrations are the harmonic ones above 1300 cm⁻¹, of the atoms around the reacting bonds alone. A slab's gap and edges are those of the whole thin slab at its k-points, surface states and underside included, so they aren't the material's own. Those points omit Γ, so they can overstate even the slab's gap, and serve only to compare states. Where a molecule has no bound empty level, its LUMO is a state of its box. The dipole is the whole cell's, and is positive where its positive end is on top. Bader's charges are left out where their basins were doubtful, and on a slab with covalent bonds between like atoms, where their signs can mislead. Hirshfeld's are on another scale, and are usually several times smaller. ", "in_order": [{"state": "the surface before the step", "is": "a minimum", "lengths_Å": {"Si53–Ge50": 2.46}, "stiff_vibrations_per_cm": [2035, 3806], "bonded_neighbours_Å": {"Ge50": "H75 1.54, Si47 2.40, Si42 2.41, Si53 2.46", "Si53": "O79 1.66, Ge46 2.39, Ge45 2.39, Ge50 2.46"}, "hirshfeld_charges_e": {"Ge50": 0.04, "Si53": 0.18}, "gap_eV": {"r²SCAN+rVV10": 1.49, "HSE06-D3(BJ)": 1.89}, "band_edges_from_the_vacuum_eV": {"r²SCAN+rVV10": {"highest_filled": -4.72, "lowest_empty": -3.23}, "HSE06-D3(BJ)": {"highest_filled": -4.98, "lowest_empty": -3.1}}, "dipole_e_Å": 0.22}, {"state": "the first arriving gas", "is": "a molecule of HF", "lengths_Å": {"F85–H86": 0.92}, "stiff_vibrations_per_cm": [4055], "bonded_neighbours_Å": {"F85": "H86 0.92", "H86": "F85 0.92"}, "hirshfeld_charges_e": {"F85": -0.22, "H86": 0.22}, "homo_lumo_gap_eV": {"r²SCAN+rVV10": 9.72, "HSE06-D3(BJ)": 10.73}}, {"state": "the second arriving gas", "is": "a molecule of H₂O", "lengths_Å": {"O87–H88": 0.96}, "stiff_vibrations_per_cm": [1629, 3778, 3882], "bonded_neighbours_Å": {"O87": "H88 0.96, H89 0.96", "H88": "O87 0.96"}, "hirshfeld_charges_e": {"O87": -0.31, "H88": 0.15}, "homo_lumo_gap_eV": {"r²SCAN+rVV10": 7.19, "HSE06-D3(BJ)": 7.95}}, {"state": "the adsorbed complex", "is": "a minimum off the path, the lowest that was found with the gas whole, which may lie at another site", "energy_eV": -1.39, "lengths_Å": {"O87–H86": 3.38, "F85–H86": 0.97, "O87–H88": 0.97, "H86–O82": 1.57, "O87–H83": 1.68}, "stiff_vibrations_per_cm": [1640, 2040, 3033, 3641, 3697, 3716], "bonded_neighbours_Å": {"O82": "H83 0.99, Si55 1.68", "H83": "O82 0.99", "F85": "H86 0.97", "H86": "F85 0.97", "O87": "H89 0.97, H88 0.97", "H88": "O87 0.97"}, "hirshfeld_charges_e": {"O82": -0.26, "H83": 0.12, "F85": -0.21, "H86": 0.12, "O87": -0.24, "H88": 0.13}, "gap_eV": {"r²SCAN+rVV10": 1.49, "HSE06-D3(BJ)": 1.9}, "dipole_e_Å": -0.03}, {"state": "the path's start", "is": "a minimum", "energy_eV": -1.26, "lengths_Å": {"Si53–F85": 3.73, "O87–H86": 1.46, "Ge50–H88": 3.22, "F85–H86": 0.99, "O87–H88": 0.97, "Si53–Ge50": 2.47}}, {"state": "saddle 1", "is": "a saddle", "energy_eV": -0.58, "lengths_Å": {"Si53–F85": 2.01, "O87–H86": 1.17, "Ge50–H88": 3.05, "F85–H86": 1.18, "O87–H88": 0.97, "Si53–Ge50": 2.47}, "angles_deg": {"H86–F85–Si53": 131, "Ge50–Si53–F85": 84, "F85–H86–O87": 172, "H88–O87–H86": 105, "O87–H88–Ge50": 113, "Si53–Ge50–H88": 92}, "stiff_vibrations_per_cm": [1389, 1616, 1664, 1949, 2844, 3646, 3791], "bonded_neighbours_Å": {"Ge50": "H75 1.56, Si47 2.38, Si42 2.42, Si53 2.47", "Si53": "O79 1.67, F85 2.01, Ge45 2.44, Ge50 2.47, Ge46 2.48", "F85": "H86 1.18, Si53 2.01", "H86": "O87 1.17, F85 1.18", "O87": "H88 0.97, H89 1.02, H86 1.17", "H88": "O87 0.97"}, "hirshfeld_charges_e": {"Ge50": 0.04, "Si53": 0.21, "F85": -0.16, "H86": 0.12, "O87": -0.15, "H88": 0.18}, "gap_eV": {"r²SCAN+rVV10": 1.39, "HSE06-D3(BJ)": 1.79}, "dipole_e_Å": 0.34}, {"state": "intermediate 1", "is": "a minimum", "energy_eV": -0.61, "lengths_Å": {"Si53–F85": 1.8, "O87–H86": 1.04, "Ge50–H88": 2.82, "F85–H86": 1.39, "O87–H88": 0.98, "Si53–Ge50": 2.49}}, {"state": "saddle 2", "is": "a saddle", "energy_eV": -0.48, "lengths_Å": {"Si53–F85": 1.71, "O87–H86": 1.01, "Ge50–H88": 2.59, "F85–H86": 1.52, "O87–H88": 1.0, "Si53–Ge50": 2.75}, "angles_deg": {"H86–F85–Si53": 142, "Ge50–Si53–F85": 81, "F85–H86–O87": 165, "H88–O87–H86": 101, "O87–H88–Ge50": 126, "Si53–Ge50–H88": 93}, "stiff_vibrations_per_cm": [1378, 1630, 1691, 1714, 1948, 2971, 3154, 3766], "bonded_neighbours_Å": {"Ge50": "H75 1.60, Si47 2.39, Si42 2.43, Si53 2.75", "Si53": "O79 1.69, F85 1.71, Ge45 2.40, Ge46 2.46, Ge50 2.75", "F85": "Si53 1.71", "H86": "O87 1.01", "O87": "H88 1.00, H86 1.01, H89 1.08", "H88": "O87 1.00"}, "hirshfeld_charges_e": {"Ge50": 0.0, "Si53": 0.24, "F85": -0.17, "H86": 0.15, "O87": -0.12, "H88": 0.14}, "gap_eV": {"r²SCAN+rVV10": 1.37, "HSE06-D3(BJ)": 1.76}, "dipole_e_Å": 0.31}, {"state": "intermediate 2", "is": "a minimum", "energy_eV": -0.5, "lengths_Å": {"Si53–F85": 1.66, "O87–H86": 0.99, "Ge50–H88": 2.4, "F85–H86": 1.67, "O87–H88": 1.01, "Si53–Ge50": 3.14}}, {"state": "saddle 3", "is": "a saddle", "energy_eV": -0.49, "lengths_Å": {"Si53–F85": 1.65, "O87–H86": 0.99, "Ge50–H88": 2.36, "F85–H86": 1.71, "O87–H88": 1.0, "Si53–Ge50": 3.4}, "angles_deg": {"H86–F85–Si53": 140, "Ge50–Si53–F85": 68, "F85–H86–O87": 161, "H88–O87–H86": 102, "O87–H88–Ge50": 131, "Si53–Ge50–H88": 89}, "stiff_vibrations_per_cm": [1381, 1473, 1653, 1667, 1725, 3151, 3342, 3690], "bonded_neighbours_Å": {"Ge50": "H75 1.62, Si47 2.37, Si42 2.42", "Si53": "F85 1.65, O79 1.65, Ge45 2.38, Ge46 2.41", "F85": "Si53 1.65", "H86": "O87 0.99", "O87": "H86 0.99, H88 1.00, H89 1.11", "H88": "O87 1.00"}, "hirshfeld_charges_e": {"Ge50": -0.08, "Si53": 0.29, "F85": -0.17, "H86": 0.16, "O87": -0.12, "H88": 0.15}, "gap_eV": {"r²SCAN+rVV10": 1.44, "HSE06-D3(BJ)": 1.82}, "dipole_e_Å": 0.32}, {"state": "intermediate 3", "is": "a minimum", "energy_eV": -2.04, "lengths_Å": {"Si53–F85": 1.63, "O87–H86": 0.97, "Ge50–H88": 1.53, "F85–H86": 1.93, "O87–H88": 2.9, "Si53–Ge50": 4.25}, "stiff_vibrations_per_cm": [1643, 2036, 2131, 3686, 3790, 3838], "bonded_neighbours_Å": {"Ge50": "H88 1.53, H75 1.55, Si47 2.39, Si42 2.40", "Si53": "F85 1.63, O79 1.64, Ge45 2.37, Ge46 2.38", "F85": "Si53 1.63", "H86": "O87 0.97", "O87": "H89 0.96, H86 0.97", "H88": "Ge50 1.53"}, "hirshfeld_charges_e": {"Ge50": 0.1, "Si53": 0.31, "F85": -0.17, "H86": 0.13, "O87": -0.24, "H88": -0.07}, "gap_eV": {"r²SCAN+rVV10": 1.52, "HSE06-D3(BJ)": 1.93}, "dipole_e_Å": 0.19}, {"state": "the path's end", "is": "a minimum", "energy_eV": -1.72, "lengths_Å": {"Si53–F85": 1.61, "O87–H86": 0.96, "Ge50–H88": 1.52, "F85–H86": 2.13, "O87–H88": 2.74, "Si53–Ge50": 4.25}, "stiff_vibrations_per_cm": [1643, 2022, 2155, 3700, 3735, 3827], "bonded_neighbours_Å": {"Ge50": "H88 1.52, H75 1.55, Si47 2.39, Si42 2.40", "Si53": "F85 1.61, O79 1.63, Ge46 2.38, Ge45 2.39", "F85": "Si53 1.61", "H86": "O87 0.96", "O87": "H86 0.96, H89 0.97", "H88": "Ge50 1.52"}, "hirshfeld_charges_e": {"Ge50": 0.11, "Si53": 0.32, "F85": -0.15, "H86": 0.12, "O87": -0.32, "H88": -0.04}, "gap_eV": {"r²SCAN+rVV10": 1.51, "HSE06-D3(BJ)": 1.92}, "dipole_e_Å": -0.5}, {"state": "the surface after the step", "is": "a minimum", "lengths_Å": {"Si53–F85": 1.6, "Ge50–H88": 1.52, "Si53–Ge50": 4.24}, "stiff_vibrations_per_cm": [2022, 2151, 3734], "bonded_neighbours_Å": {"Ge50": "H88 1.52, H75 1.55, Si47 2.39, Si42 2.40", "Si53": "F85 1.60, O79 1.63, Ge46 2.38, Ge45 2.39", "F85": "Si53 1.60", "H88": "Ge50 1.52"}, "hirshfeld_charges_e": {"Ge50": 0.1, "Si53": 0.32, "F85": -0.17, "H88": -0.05}, "gap_eV": {"r²SCAN+rVV10": 1.5, "HSE06-D3(BJ)": 1.91}, "band_edges_from_the_vacuum_eV": {"r²SCAN+rVV10": {"highest_filled": -5.19, "lowest_empty": -3.69}, "HSE06-D3(BJ)": {"highest_filled": -5.46, "lowest_empty": -3.55}}, "dipole_e_Å": -0.13}, {"state": "the leaving gas", "is": "a molecule of H₂O", "lengths_Å": {"O87–H86": 0.96}, "stiff_vibrations_per_cm": [1628, 3779, 3883], "bonded_neighbours_Å": {"H86": "O87 0.96", "O87": "H86 0.96, H89 0.96"}, "hirshfeld_charges_e": {"H86": 0.15, "O87": -0.31}, "homo_lumo_gap_eV": {"r²SCAN+rVV10": 7.19, "HSE06-D3(BJ)": 7.95}}]}, "structures": {"about": "Positions in Å of the reacting groups and the atoms that hold them, with the vacuum along +z. The minima and saddles are r²SCAN+rVV10's. The slab is periodic in its plane, so two bonded atoms may be printed a cell apart.", "the path's start": "Si42 6.98 6.84 13.87; Ge45 9.65 4.24 13.89; Ge46 12.36 6.99 13.93; Si47 9.77 9.61 13.93; Ge50 8.82 7.76 15.14; Si53 10.58 6.03 15.19; H75 8.38 8.19 16.56; O79 11.13 5.65 16.69; F85 9.51 4.51 18.43; H86 8.74 5.13 18.47; O87 7.66 6.11 18.46; H88 7.98 6.96 18.14; H89 6.91 5.87 17.87", "saddle 1": "Si42 7.01 6.85 13.89; Ge45 9.68 4.23 13.97; Ge46 12.24 6.92 13.96; Si47 9.78 9.64 13.89; Ge50 8.83 7.84 15.13; Si53 10.46 6.01 15.44; H75 8.33 8.38 16.50; O79 11.42 5.88 16.80; F85 9.11 5.32 16.75; H86 8.38 5.88 17.47; O87 7.53 6.40 18.09; H88 7.62 7.35 17.88; H89 6.69 6.08 17.61", "saddle 2": "Si42 7.03 6.89 13.88; Ge45 9.66 4.22 13.87; Ge46 12.27 6.97 14.00; Si47 9.76 9.63 13.93; Ge50 8.94 7.74 15.13; Si53 10.75 5.68 15.43; H75 8.30 8.36 16.47; O79 11.99 4.84 16.21; F85 9.85 5.48 16.88; H86 8.53 5.88 17.53; O87 7.71 6.36 17.85; H88 7.84 7.26 17.43; H89 6.84 5.95 17.39", "saddle 3": "Si42 7.03 6.94 13.87; Ge45 9.67 4.20 13.85; Ge46 12.31 7.00 14.04; Si47 9.71 9.66 13.94; Ge50 8.77 7.91 15.24; Si53 11.07 5.41 15.36; H75 7.82 8.67 16.30; O79 12.22 4.40 15.97; F85 10.31 5.62 16.80; H86 8.74 5.88 17.43; O87 7.93 6.33 17.78; H88 8.01 7.24 17.37; H89 7.01 5.91 17.32", "the path's end": "Si42 6.94 6.87 13.88; Ge45 9.67 4.17 13.87; Ge46 12.40 6.97 13.95; Si47 9.74 9.66 13.95; Ge50 8.09 8.49 15.23; Si53 11.10 5.48 15.27; H75 7.00 9.57 15.42; O79 11.98 4.59 16.32; F85 10.17 6.32 16.28; H86 8.82 5.97 17.90; O87 8.06 6.06 18.48; H88 8.48 8.05 16.63; H89 7.31 5.76 17.94"}, "run_times": ["search for the step's paths with the learned potential PET-MAD and D3(BJ) (89 atoms): 7,141 s on 16 vCPUs (Intel Xeon).", "starts for a second search with the learned potential PET-MAD and D3(BJ) (89 atoms): 287 s on 8 vCPUs (AMD EPYC).", "searches for saddles and their ends with a learned potential, and not DFT (89 atoms): 92 s on one shared H100.", "search for the lowest product with the learned potential PET-MAD and D3(BJ), 2 runs (86 to 89 atoms): 270 to 397 s each on 16 vCPUs (AMD EPYC).", "first guesses at the step's saddles with the learned potential PET-MAD and D3(BJ) (86 atoms): 417 s on 16 vCPUs (AMD EPYC).", "relaxations with a learned potential, and not DFT (86 atoms): 27 s on one shared H100.", "checks of the proposed structures with the learned potential PET-MAD and D3(BJ) (86 atoms): 14 s on 8 vCPUs (AMD EPYC).", "search for adsorbed complexes with the learned potential PET-MAD and D3(BJ), 2 runs (89 atoms): 423 to 449 s each on 16 vCPUs (AMD EPYC).", "single points of a molecule or a capped cluster in HSE06-D3(BJ), ωB97M-V, r²SCAN+rVV10, in a triple-zeta basis, in PySCF, 7 runs (24 to 29 atoms): 341 to 604 s each on 16 vCPUs (AMD EPYC, Intel Xeon).", "single points of a molecule or a capped cluster in HSE06-D3(BJ), ωB97M-V, r²SCAN+rVV10, in a triple-zeta basis, in PySCF, 3 runs (2 to 3 atoms): 9 to 12 s each on 8 vCPUs (AMD EPYC)."]}